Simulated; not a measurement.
{"formula": "SrRhPdSnSb", "space_group": "P4/nmm", "property": "magnetic moments under pressure", "method": {"name": "r²SCAN, from cells of slightly less and more volume with the shape and atoms relaxed, at 0 K", "program": "dft", "known_error": "In our tests of r²SCAN on three strongly magnetic metals, the net moment's fall with pressure was within 12% of the measured one in two of them, but three times too small in YFe₂, and in 29 crystals whose d ln m/d ln V was 1 or more, another meta-GGA found no magnetic order in half, and typically differed by a factor of two in the rest."}, "notes": ["The values leave out spin–orbit coupling.", "The remaining notes are on the crystal's structure and ground state.", "The magnetic orders were compared without spin–orbit coupling, which is strong on Rh, and can change which is lowest."], "caution": "Some of these results are doubtful; see the notes after them.", "structure": {"origin_choice": 2, "cell": {"a": 4.483, "c": 11.189}, "sites": [["Sr", "2c", 0.25, 0.25, 0.2449], ["Rh", "2a", 0.75, 0.25, 0], ["Pd", "2c", 0.25, 0.25, 0.6386], ["Sn", "2b", 0.75, 0.25, 0.5], ["Sb", "2c", 0.25, 0.25, 0.8767]], "relaxed_in": "r²SCAN", "starting_structure": "a calculated one from the Open Quantum Materials Database"}, "values": {"log_moment_slope_with_log_volume": 2.25, "hydrostatic_bulk_modulus_GPa": 89.5}, "ground_state": {"method": "r²SCAN", "program": "dft", "energy_above_hull_meV_per_atom": 8, "magnetic_order": "antiferromagnetic", "kind_of_order_is_decided_in_this_method": false}, "notes_on_the_results": {"notes": ["With 2% less and more volume (steps of 0.02 in ln V), and the shape and atoms relaxed, in the same magnetic order, the pressure changes by +1.87 and −1.71 GPa, which is a bulk modulus of 89.5 GPa. Each 1% of volume changes a by 0.39% and c by 0.23%.", "The integral of the spin density's size, which is 0.08 μB per atom, changes by −5.60% when squeezed and by +3.40% when stretched, so d ln m/d ln V is 2.25.", "Its elastic constants didn't settle whether the structure is mechanically stable, and these results are for it with its symmetry kept.", "The remaining notes are on the crystal's structure and ground state.", "The magnetic order is undecided, since the lowest states are too close to rank with confidence. DFT often gives a metal weak moments that the real one lacks, so this one's may not be real."]}, "run_times": {"this_property": ["r²SCAN relaxation in a fixed cell, 5 runs (20 atoms, 256 k-points, spin-polarised): from 59 s (1 step) to 2.0 min (3 steps) on 16 vCPUs (AMD EPYC), summing to 7.8 min."]}}